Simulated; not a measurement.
{"formula": "Si", "space_group": "Fd-3m", "property": "point defect", "of": {"defect": "Pb on Si's site"}, "method": {"name": "HSE06 supercell at one k-point, with the atoms relaxed from where r²SCAN left them after a search in PBEsol, and corrected for its size, with r²SCAN's changes of energy in a larger supercell of 128 atoms", "program": "VASP 6.6.1, with our DFT code for the band gap and the permittivities, our DFT code for the step to the valence-band top, and pydefect 0.10.1 for the correction", "known_error": "This sort of defect wasn't checked systematically, but donors' levels deeper than 0.1 eV were 0.3 eV from measured ones on average, and anion vacancies' 0.5 eV; those tests had no larger supercell and no relaxation in the hybrid. This method failed a later check on impurities of many sorts, though it would have passed without the cases in Ge. It missed 11 of 52 measured levels, and we allowed at most a fifth. With each missed one put at a band edge, it was off by 17% of the gap on average, and a guess of mid-gap by 24%. That leaves out 54 more, which it hadn't settled or hadn't been run for. Of the 33 in hosts other than Ge it missed 2, and was off by 9%, against that guess's 24%. Any check of this hybrid's levels against measurement, here or in the notes, used r²SCAN's step from the supercell's highest filled level to the valence-band top. None was repeated with the hybrid's own step, which is used here. That step is calculated in our DFT code, and is taken to be the same in VASP."}, "notes": ["Spin–orbit coupling is left out, and could move a level in the 6p shell of Pb by half an eV or more, though hardly one in its 6s shell.", "Only the nearest neighbours are listed, so longer bonds may be left out."], "structure": {"origin_choice": 2, "cell": {"a": 5.444}, "sites": [["Si", "8a", 0.125, 0.125, 0.125]], "relaxed_in": "r²SCAN", "starting_structure": "a measured one from the Crystallography Open Database"}, "values": {"host_band_gap_eV": 1.15, "stable_charges": [0], "transition_levels": []}, "ground_state": {"method": "r²SCAN", "program": "our DFT code", "energy_above_hull_meV_per_atom": 0, "magnetic_order": "none"}, "notes_on_the_results": {"notes": ["Charges from +2 to −2 were calculated, in a supercell of 54 atoms whose images lie 11.5 Å apart. There, at one mean-value k-point, away from Γ, VASP relaxed 15 defect structures with PBEsol, and then, with r²SCAN, the best at each charge that the defect held. A relaxation stops, often at its first step in the second functional, once it is predicted to gain under 4 meV more in the first or 8 meV in the second, and that gain is counted. One that runs out of steps may have up to 50 meV left. The size correction (after Kumagai and Oba) uses a static permittivity of 11.7.", "VASP then relaxed the perfect cell and two of the defect's structures in HSE06, on the same lattice. The perfect cell's atoms hardly moved. The valence-band top is the perfect cell's highest level, moved by HSE06's own step from its k-point to the true top, and the gap of 1.1 eV is HSE06's by our DFT code. The step from the perfect cell's highest filled level to the valence-band top is 0.23 eV, by two HSE06 runs in our DFT code on r²SCAN's structures: the perfect supercell at its one k-point, and the crystal's own cell on a k-mesh. Having only one k-point shifts that level, usually downwards through the exact exchange, and counting the step from it cancels that error.", "With r²SCAN, VASP also relaxed the states that are stable or nearly so in a larger supercell, of 128 atoms whose images lie 15.4 Å apart, and corrected them likewise. That changed their energies by −0.10 eV at +1 and −0.09 eV at 0. HSE06 wasn't run in that cell, and its energies at those charges are given the same changes.", "The defect is neutral at every Fermi level, with no level found in the gap. No positive state was found to be stable in the gap (though the crossing (+1/0) lies only 0.03 eV inside the valence band). No negative state was found to be stable in the gap.", "Counting from the valence-band top, the study from r²SCAN's energies, in the same gap, has no level in the gap.", "At a charge of 0, it has 4 Si at 2.56 Å, where Si had 4 Si at 2.36 Å.", "The defect's own relaxation in HSE06 gained 0.01 eV at +1 and 0.01 eV at 0.", "The functionals r²SCAN, HSE06 and DD-RSH-CAM agree that this defect stays neutral, with no donor or acceptor level. Further charges may be stable in DD-RSH-CAM. These results aren't independent: each hybrid starts from r²SCAN's structures and spins and tries no other charge, and r²SCAN takes HSE06's band edges.", "The remaining notes are on the crystal's structure and ground state.", "At its size, the gap in r²SCAN is typically 20 to 40% too narrow, by our tests, and can be under half the real one."]}, "run_times": {"this_property": ["Our DFT code, r²SCAN single point (2 atoms, 6×6×6 k-mesh): 5 s on 4 vCPUs (Intel Xeon).", "Our DFT code, HSE06 single point with band energies (2 atoms, 7×7×7 k-mesh, bands at 3 k-points): 4 s on 16 vCPUs (Intel Xeon).", "Our DFT code, r²SCAN single point with band energies (2 atoms, 432 k-points, bands at 4 k-points): 5 s on 4 vCPUs (Intel Xeon).", "Our DFT code, r²SCAN DFPT Γ-point phonons, permittivity and Born charges with their ground state (2 atoms, 7×7×7 k-mesh, 12×12×12 k-mesh for the density and further k-points of its own for the field's response): 14 s on 4 vCPUs (Intel Xeon).", "pydefect, finite-size charge corrections, 16 runs: 2 to 3 s each on 4 vCPUs (AMD EPYC), summing to 34 s.", "Our DFT code, HSE06 single point of the perfect supercell for the step to the valence-band top (54 atoms, 1 k-point): 16 s on 16 vCPUs (Intel Xeon).", "Our DFT code, HSE06 single point with band edges for the step to the valence-band top (2 atoms, 576 k-points): 12 s on 16 vCPUs (Intel Xeon).", "Its runs, timed or not, include those on the perfect crystal, and the semilocal search for the defect's structures."]}}